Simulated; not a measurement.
{"formula": "PaPo2", "space_group": "Immm", "property": "magnetic ground state among collinear orders", "method": {"name": "r²SCAN+rVV10", "program": "dft", "known_error": "On compounds of Ce, Yb and the actinides in our tests, it told rightly whether a magnet has a net moment or is an antiferromagnet in 29 of 41, and gave moments to 30 of 43 that have no magnetic order."}, "notes": ["The moments are spins alone, and a site's is that within a sphere whose radius is about 0.4 of its atom's shortest bond.", "A label such as Po2 counts that element's sites, in the structure's order.", "The values with spin–orbit coupling rest on a further run, with no atom moved and the spins started along c. All the others leave it out.", "Nearly all the compounds of Po from which the hull is built are copies of like elements' compounds, so a missing competing phase is likelier than usual.", "Few compounds of Pa have been made, so a missing competing phase is likelier than usual.", "A partly filled 5f shell has several states in r²SCAN, and a calculation can end in one that is up to 0.1 eV per atom above the lowest, with another gap and another ranking of the magnetic orders. In our tests, r²SCAN's volumes for metals with moments on uranium, plutonium or americium ran from 6% too small to 15% too large.", "DFT can miss strong correlation in the 5f bands of protactinium, so the real states at the Fermi level may be quite different.", "r²SCAN+rVV10 can give a metal moments that are too large, or that the real one lacks, and can choose the wrong order."], "caution": "Some of these results are doubtful; see the notes after them.", "values": {"magnetic_order": "antiferromagnetic", "kind_of_order_is_decided_in_this_method": false, "net_moment_μB_per_formula_unit": 0.0, "site_moments_μB": {"Pa": [1.27, -1.27], "Po2": [0.04, -0.04]}, "with_spin_orbit": {"sizes_of_spin_moments_μB": {"Pa": 1.1}}, "without_it_on_the_same_k_points": {"sizes_of_spin_moments_μB": {"Pa": 1.27}}, "list_of_orders": [{"order": "the ground state's order (spins opposed in none of the Pa–Pa pairs at 3.80 Å, none at 4.24 Å and half at 5.18 Å)", "energy_meV_per_magnetic_atom": -1.6}, {"order": "spins opposed in none of the Pa–Pa pairs at 3.80 Å, none at 4.24 Å and all at 5.18 Å", "energy_meV_per_magnetic_atom": 0.0}, {"order": "parallel spins", "energy_meV_per_magnetic_atom": 0}, {"order": "spins opposed in none of the Pa–Pa pairs at 3.80 Å, all at 4.24 Å and half at 5.18 Å", "energy_meV_per_magnetic_atom": 23}, {"order": "spins opposed in all of the Pa–Pa pairs at 3.80 Å, all at 4.24 Å and half at 5.18 Å", "energy_meV_per_magnetic_atom": 48}]}, "structure": {"cell": {"a": 4.253, "b": 6.506, "c": 14.47}, "sites": [["Pa", "4i", 0, 0, 0.3683], ["Po", "4g", 0, 0.2476, 0], ["Po", "4j", 0.5, 0, 0.2028]], "relaxed_in": "r²SCAN+rVV10", "starting_structure": "a guess, made by putting other elements into another crystal's structure, with its cell estimated from like compounds, by learned potentials and a fit to DFT's volumes"}, "ground_state": {"method": "r²SCAN+rVV10", "program": "dft", "energy_above_hull_meV_per_atom": 0}, "notes_on_the_results": {"notes": ["By their coarse meshes of k-points, the list's energies can be several meV off.", "Rough estimates put some other structures of this formula higher. They rest partly on a stored DFT result in the DFT code's r²SCAN+D4, shifted by a fit to the scale of the DFT code's r²SCAN+rVV10, and partly on structures that a learned potential relaxed, and DFT didn't.", "The moments on protactinium are the spins alone, without the orbital moment, which opposes the spin and is usually as large or larger. The real moments on protactinium, and their order, may be quite different, and in many such metals they vanish.", "The magnetic order is undecided, since the lowest states are too close to rank with confidence. One of them has a net moment of 1.4 μB per formula unit, and the values are for another. Spins are parallel out to 4.25 Å, and opposed in half of the Pa–Pa pairs at 5.18 Å and in none at 5.71 Å. The spins form (011) layers 1.6 to 4.4 Å apart, two up and two down.", "This is the lowest state found from 11 collinear starts. The list's distances and energies, per Pa, are from rougher runs with fewer k-points, on the structure relaxed from parallel spins. With the two compared states relaxed and with the full k-points, this state lies 2.1 meV per Pa below parallel spins. The list leaves out further states, from +49 up.", "Spin–orbit coupling takes the ground state's density of states at the Fermi level from 0.51 to 0.72 per eV per atom. So large a change may come from a sharp peak, and is then unreliable."]}}